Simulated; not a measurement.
{"formula": "C32H30CoN2O10", "space_group": "P-1", "property": "relaxed structure and formation energy", "method": {"name": "r²SCAN+rVV10", "program": "dft", "known_error": "On molecular and organic crystals with hydrogen in our tests, none with a Hubbard U, it put 14 formation energies 0.1 eV per atom below their measured enthalpies, and made volumes 5% too small, on average. Its competing phases and elements may have used any of our builds. Put on one zero, their energies agreed within 0.13 meV per atom in nine of ten, but about one magnetic run in fifty ended in another state."}, "notes": ["The hull is built from a list of measured and predicted phases of these elements, in the same method. Most of those were relaxed by a learned potential and then loosely by DFT, which in a few left the potential's cell as it was.", "In our tests the cohesive energies of 22 transition metals missed by 0.4 eV per atom on average, and a compound carries its elements' errors in proportion.", "The formation energy leaves out zero-point energy, which matters with so much hydrogen.", "An organic compound can lie far above the hull and still keep, since its bonds change only over high barriers.", "The groups are judged by their atoms' distances, and leave out bonds to metals.", "A label such as H1 counts that element's sites, in the structure's order.", "The formation energy is relative to N₂ molecules, H₂ molecules, ferromagnetic fcc Co (lower in r²SCAN+rVV10 than its usual form), graphite and O₂ molecules.", "Our list of phases has no other structure of this formula, so none was compared.", "Without a U, the gap in r²SCAN+rVV10 of a compound with moments on an open d shell can be several times too narrow.", "r²SCAN+rVV10 can choose the wrong magnetic order, or give one to a crystal that really has none."], "caution": "Some of these results are doubtful; see the notes after them.", "structure": {"cell": {"a": 5.332, "b": 10.142, "c": 13.512, "alpha": 94.15, "beta": 100.11, "gamma": 99.21}, "sites": [["N", "2i", 0.0265, 0.9715, 0.8412], ["H", "2i", 0.0555, 0.5132, 0.1623], ["H", "2i", 0.0617, 0.6572, 0.5907], ["H", "2i", 0.1167, 0.1498, 0.5172], ["H", "2i", 0.2171, 0.9168, 0.5073], ["H", "2i", 0.1687, 0.7311, 0.773], ["H", "2i", 0.2575, 0.4723, 0.5197], ["H", "2i", 0.2765, 0.2179, 0.007], ["H", "2i", 0.3459, 0.133, 0.1943], ["H", "2i", 0.3585, 0.165, 0.3793], ["H", "2i", 0.3268, 0.5643, 0.0371], ["H", "2i", 0.4051, 0.0702, 0.859], ["H", "2i", 0.4181, 0.0571, 0.6776], ["H", "2i", 0.5107, 0.7062, 0.1163], ["H", "2i", 0.5072, 0.1344, 0.0067], ["H", "2i", 0.5095, 0.3666, 0.1127], ["Co", "1a", 0, 0, 0], ["C", "2i", 0.0293, 0.9448, 0.6327], ["C", "2i", 0.0295, 0.9347, 0.5218], ["C", "2i", 0.1177, 0.7243, 0.05], ["C", "2i", 0.1806, 0.093, 0.2259], ["C", "2i", 0.1863, 0.1096, 0.3291], ["C", "2i", 0.196, 0.6095, 0.6396], ["C", "2i", 0.2358, 0.0221, 0.8044], ["C", "2i", 0.2436, 0.0127, 0.7024], ["C", "2i", 0.2473, 0.5759, 0.1844], ["C", "2i", 0.2598, 0.6528, 0.7429], ["C", "2i", 0.319, 0.6444, 0.0949], ["C", "2i", 0.3057, 0.5075, 0.5994], ["C", "2i", 0.381, 0.6586, 0.3538], ["C", "2i", 0.4457, 0.5003, 0.2332], ["C", "2i", 0.4399, 0.5984, 0.8078], ["C", "2i", 0.4834, 0.4532, 0.665], ["O", "2i", 0.1155, 0.3289, 0.9647], ["O", "2i", 0.2012, 0.842, 0.0286], ["O", "2i", 0.2286, 0.6754, 0.265], ["O", "2i", 0.3433, 0.1363, 0.0306], ["O", "2i", 0.3946, 0.7306, 0.4306]], "relaxed_in": "r²SCAN+rVV10", "before_relaxation": {"source": "a measured one from the Crystallography Open Database", "space_group": "P-1", "cell": {"a": 5.46, "b": 10.374, "c": 13.617, "alpha": 93.91, "beta": 99.41, "gamma": 97.65}, "sites": [["N", "2i", 0.0225, 0.9729, 0.8406], ["H", "2i", 0.0815, 0.5296, 0.1696], ["H", "2i", 0.0922, 0.6382, 0.6039], ["H", "2i", 0.0932, 0.1345, 0.5098], ["H", "2i", 0.1935, 0.922, 0.5109], ["H", "2i", 0.2068, 0.7131, 0.7689], ["H", "2i", 0.2597, 0.4665, 0.5393], ["H", "2i", 0.284, 0.201, 0.009], ["H", "2i", 0.3108, 0.1275, 0.2016], ["H", "2i", 0.3116, 0.152, 0.3695], ["H", "2i", 0.3187, 0.5778, 0.0451], ["H", "2i", 0.365, 0.0601, 0.8464], ["H", "2i", 0.3763, 0.0454, 0.6787], ["H", "2i", 0.468, 0.7009, 0.1124], ["H", "2i", 0.474, 0.132, 0.018], ["H", "2i", 0.4998, 0.3769, 0.1268], ["Co", "1a", 0, 0, 0], ["C", "2i", 0.0273, 0.9491, 0.634], ["C", "2i", 0.0295, 0.9387, 0.5226], ["C", "2i", 0.1125, 0.7293, 0.0499], ["C", "2i", 0.1698, 0.0906, 0.2254], ["C", "2i", 0.1726, 0.1051, 0.3273], ["C", "2i", 0.2086, 0.5991, 0.645], ["C", "2i", 0.223, 0.0193, 0.8025], ["C", "2i", 0.232, 0.0102, 0.7011], ["C", "2i", 0.2443, 0.586, 0.1858], ["C", "2i", 0.2791, 0.6446, 0.7437], ["C", "2i", 0.3056, 0.6465, 0.0951], ["C", "2i", 0.3072, 0.4971, 0.6064], ["C", "2i", 0.3928, 0.6723, 0.3499], ["C", "2i", 0.4426, 0.51, 0.233], ["C", "2i", 0.4533, 0.5916, 0.8062], ["C", "2i", 0.4796, 0.4396, 0.6688], ["O", "2i", 0.112, 0.3181, 0.9643], ["O", "2i", 0.1967, 0.842, 0.0291], ["O", "2i", 0.2376, 0.6884, 0.2644], ["O", "2i", 0.3419, 0.1285, 0.0298], ["O", "2i", 0.4063, 0.7427, 0.4246]]}}, "values": {"formation_energy_eV_per_atom": -0.315, "energy_above_hull_meV_per_atom": 169, "cohesive_energy_eV_per_atom": 5.11, "band_gap_eV": 1.79, "gap_is_direct": false, "least_direct_gap_eV": 1.81, "density_g_per_cm3": 1.56, "volume_Å3_per_atom": 9.42, "magnetic_order": "ferromagnetic", "kind_of_order_is_decided_in_this_method": false, "net_moment_μB_per_formula_unit": 3.0, "covalent_groups_of_non_metals_per_formula_unit": {"C12H12N2": 1, "C10H7O4": 2, "H2O": 2}, "dimensions_of_bonding": 1, "is_polar": false, "nearest_neighbours_Å": {"H–O": 0.99, "H–C": 1.08, "C–O": 1.21, "N–C": 1.34, "C–C": 1.38, "Co–O": 2.07}, "neighbours": {"N": "2 C at 1.34 Å (117° apart) and 1 Co at 2.18 Å", "H1, H2, H3, H4, H5, H6, H8, H9, H10, H11, H12, H13 and H15": "1 C at 1.08 to 1.10 Å", "H7 and H14": "1 O at 0.99 to 1.00 Å, facing 1 O at 1.60 to 1.69 Å (O–H···O 169 to 171°)", "Co": "4 O (2 at 2.07 and 2 at 2.09 Å) and 2 N at 2.18 Å [CoO₄N₂ octahedron]", "C1, C14 and C16": "3 C at 1.38 to 1.49 Å", "C2 and C11": "2 H at 1.09 to 1.10 Å (108° apart) and 2 C at 1.49 to 1.54 Å (C–C–C 110 to 112°)", "C3": "2 O at 1.25 and 1.28 Å (125° apart) and 1 C at 1.52 Å", "C4 and C7": "1 H at 1.08 Å, 1 N at 1.34 Å and 1 C at 1.38 to 1.39 Å (N–C–C 123°)", "C5, C6, C8, C10, C12 and C15": "1 H at 1.08 to 1.09 Å and 2 C at 1.38 to 1.40 Å (C–C–C 118 to 121°)", "C9": "1 H at 1.09 Å, 1 O at 1.46 Å and 2 C at 1.49 and 1.51 Å", "C13": "2 O at 1.21 and 1.36 Å and 1 C at 1.47 Å", "O1 and O5": "1 C at 1.21 to 1.25 Å", "O2": "1 C at 1.28 Å and 1 Co at 2.09 Å (C–O–Co 129°)", "O3": "2 C at 1.36 and 1.46 Å (111° apart)", "O4": "2 H at 0.99 and 1.00 Å (107° apart) and 1 Co at 2.07 Å"}, "lowest_mixture_of_other_formulas": [{"formula": "C", "share_of_atoms": 0.413}, {"formula": "H2O", "space_group": "R-3", "share_of_atoms": 0.32, "formation_energy_eV_per_atom": -1.067, "structure_is_from": "the Materials Project"}, {"formula": "NH3·H2O", "space_group": "Pbca", "share_of_atoms": 0.187, "formation_energy_eV_per_atom": -0.675}, {"formula": "CH4", "space_group": "I-43m", "share_of_atoms": 0.067, "formation_energy_eV_per_atom": -0.258, "structure_is_from": "the Materials Project"}, {"formula": "Co", "share_of_atoms": 0.013}], "energy_above_that_mixture_meV_per_atom": 169}, "measured": ["Measured at an unlisted temperature: a = 5.460 Å, b = 10.374 Å, c = 13.617 Å, α = 93.91°, β = 99.41° and γ = 97.65° (Sun et al., Acta Crystallographica E, 2012; COD 2236329). The relaxed volume is 6.0% smaller. In the measured cell, the relaxed fractional coordinates put every atom but H within 0.17 Å of its measured place, and every H within 0.32 Å. A measured place of H is often rough, above all where it was found with X-rays, which hardly see H and put it too near the atom that it is bonded to."], "notes_on_the_results": {"notes": ["DFT reaches this structure both by itself and after a learned potential has taken the relaxation's first steps. No distortion of lower symmetry was looked for, except any that an order of spins or orbitals brings, so the crystal may be unstable against one.", "Another state ties with parallel spins, which are shown by convention.", "The lowest orders that were compared lie within 1 meV per magnetic atom of each other, so in this method the crystal would order only below about 10 K, if at all, unless other pairs of spins couple more strongly.", "Its volume ends 6% smaller than in the measured structure from which it began. The calculation leaves out thermal and zero-point expansion.", "The strongest bonds, judged by their lengths, form chains, and the shortest contact between those is H–O at 1.69 Å. Between atoms other than H it is O–O at 2.67 Å.", "The magnetic order is undecided, since the lowest states are too close to rank with confidence.", "The band gap is indirect, from the zone-boundary point k = (0, 0.5, 0) to the zone-boundary point k = (−0.5, 0.5, 0.5). Both edges of the gap belong to the minority spin. The least direct gap within one spin lies at the zone-boundary point k = (0, 0.5, 0). Here k is in the reciprocal axes of the conventional cell."]}, "run_times": {"relaxation_and_ground_state": ["The learned potential PET-OMat, first guess at the structure, which DFT may not use (75 atoms): 47 s on 4 vCPUs (AMD EPYC).", "r²SCAN+rVV10 single point, 17 runs: from 11 s (75 atoms, 12 k-points, light settings) to 2.2 min (75 atoms, 72 k-points, spin-polarised) on 16 vCPUs (AMD EPYC), summing to 10 min.", "r²SCAN+rVV10 relaxation, 8 runs (spin-polarised): from 24 s (75 atoms, 16 k-points, 2 steps) to 2.7 min (75 atoms, 16 k-points, 16 steps) on 16 vCPUs (AMD EPYC), summing to 12 min.", "r²SCAN+rVV10 single point with band energies, 2 runs (75 atoms, 72 k-points, spin-polarised): 84 s (bands at 29 k-points) and 1.9 min (bands at 82 k-points) on 16 vCPUs (AMD EPYC).", "Together these used 6.8 vCPU-hours."]}}